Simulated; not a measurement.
{"material": "amorphous Ga₁₀Te₉₀", "family": "selector and phase-change alloys", "design": {"base": "Te", "second": "Ga", "second_percent": 10, "third": null, "third_percent": 0, "fourth": null, "fourth_percent": 0}, "nominal_atomic_percent": {"Ga": 10.0, "Te": 90.0}, "method": "One cell of this glass. A learned potential (a NEP) made a melt of about 100 atoms at 1400 K. The DFT code then cooled it on r²SCAN+rVV10's own forces, from 1200 to 300 K at 14 K/ps under 0.3 GPa, at Γ, with large-core PAW datasets, a cutoff of 300 eV, a smearing of 0.15 eV, steps of 12 fs and a loose convergence of the electrons. It then relaxed the atoms and the volume at 0 K, with its usual datasets. One cell's values scatter about the glass's. The load was chosen to bring six trial glasses near their measured densities when a learned potential cooled them. So fast a quench leaves more disorder than a real glass has, and the composition may really crystallise or unmix. The DFT code calculated the cells in r²SCAN+rVV10 at Γ, without spin. A cell counts as relaxed if no force is over 0.15 eV/Å. A learned potential proposes how the ions follow a strain or a field, and directions in which it slides are pinned. That can leave one cell's modulus a fifth too high. The moduli are Voigt's averages, an upper bound. Neighbours are counted within 0.4 Å of the sum of their covalent radii but not across four-membered rings, and their means are over the atoms. The mean bond length averages each kind of bond's median. The formation energy is from the elements' crystals, in the same build and at the same cutoff but on their own k-meshes, with no correction. The electrons' responses are plain r²SCAN's. ε∞ and the Born charges are by perturbation theory, on a shifted 2×2×2 mesh. The spectrum is the DFT code's, of independent electrons on a 2×2×2 mesh, with the empty bands raised by HSE06's shift. Tauc's line is fitted where α is 100,000 to 400,000 per cm. The index is at 1550 nm, from that spectrum alone. The index leaves out the defects' absorption, below the Tauc gap or under 0.25 eV in r²SCAN. From that cut up to the foot of the range of Tauc's fit, or to 0.2 eV above the cut if that is higher, ε₂ is capped by a curve of Tauc's form, (1 − cut/E)², which is scaled to meet the spectrum there, so that ε₂ falls to zero with no step. That shape is a choice. The cut, and the share of ε₂ that the cap keeps, are the whole glass's. A nearly gapless cell's index can be a fifth from the others'. The gap between a cell's HSE06 levels is left out where its gap at Γ in r²SCAN+rVV10 is under 0.25 eV, as such a cell may have a lower state with spin.", "check_against_measurements": "None of these values has been checked against measurements.", "atoms_in_the_cell": {"Ga": 10, "Te": 90}, "density_g_per_cm3": 5.563, "youngs_modulus_gpa": null, "mean_coordination": 2.5, "mean_bond_length_angstrom": 2.77, "formation_energy_ev_per_atom": 0.014, "refractive_index": 4.378, "tauc_gap_ev": 0.705, "bulk_modulus_gpa": null, "shear_modulus_gpa": null, "hse06_gap_between_levels_at_gamma_ev": null, "failures": ["It gave no response to a field. Its gap in r²SCAN is under 0.25 eV, at Γ or on a 2×2×2 mesh, which is too narrow for a response to a field."], "structure_relaxed_by_dft": {"cubic_cell_side_angstrom": 15.377, "positions_angstrom": {"Ga": [[4.406, 14.63, 10.336], [9.762, 0.227, 3.685], [13.671, 9.031, 9.94], [13.354, 7.587, 13.394], [7.171, 13.494, 5.364], [2.471, 4.229, 5.587], [8.208, 9.437, 14.814], [14.235, 9.38, 6.197], [11.926, 6.351, 5.58], [15.124, 1.85, 5.45]], "Te": [[13.668, 12.551, 15.113], [12.986, 5.376, 11.839], [8.216, 15.189, 7.222], [6.668, 12.202, 8.956], [0.621, 9.992, 10.822], [0.738, 12.628, 13.915], [2.574, 1.001, 13.302], [3.988, 13.775, 1.748], [9.125, 8.794, 12.414], [5.303, 2.287, 7.881], [8.562, 3.188, 10.042], [10.789, 8.282, 4.205], [1.299, 0.708, 7.207], [3.037, 6.965, 2.485], [3.927, 12.891, 8.278], [12.596, 9.762, 12.201], [5.114, 0.203, 14.173], [10.25, 10.493, 0.74], [0.621, 3.715, 3.833], [13.35, 3.089, 6.896], [4.243, 8.584, 11.92], [0.551, 7.289, 13.95], [15.253, 7.943, 3.132], [12.673, 10.424, 7.971], [9.437, 4.03, 2.109], [0.204, 2.89, 14.096], [7.001, 14.616, 10.557], [13.192, 15.291, 15.314], [4.606, 4.481, 14.277], [9.759, 1.736, 5.828], [3.343, 11.255, 2.693], [3.259, 2.643, 2.2], [3.426, 12.649, 11.781], [11.926, 3.842, 4.647], [9.364, 5.425, 11.537], [13.96, 15.314, 3.979], [5.926, 11.245, 12.002], [10.811, 13.178, 3.896], [6.973, 7.155, 11.679], [0.772, 13.541, 3.565], [6.522, 9.337, 5.868], [6.485, 1.876, 12.306], [6.183, 9.381, 2.441], [6.837, 4.116, 3.098], [3.397, 1.643, 10.672], [8.732, 11.444, 5.004], [13.327, 5.386, 1.337], [2.891, 9.038, 9.494], [0.616, 14.218, 11.611], [9.944, 13.233, 0.629], [4.564, 13.358, 5.562], [11.123, 2.188, 9.561], [8.265, 5.269, 6.648], [6.977, 8.483, 8.507], [6.022, 10.959, 14.841], [3.558, 5.633, 11.933], [14.497, 6.782, 6.0], [7.898, 7.093, 4.669], [9.21, 4.488, 14.495], [14.086, 15.282, 8.508], [0.582, 5.124, 11.919], [2.668, 10.02, 0.273], [8.736, 1.746, 13.996], [11.953, 7.473, 0.211], [11.416, 13.965, 12.101], [4.273, 5.923, 4.705], [10.373, 13.83, 8.45], [1.008, 12.79, 6.266], [3.719, 1.812, 5.656], [12.584, 14.187, 6.189], [6.788, 13.405, 1.352], [12.869, 3.591, 14.646], [2.382, 4.898, 0.626], [13.215, 9.806, 3.762], [10.792, 1.51, 1.638], [13.59, 6.513, 9.284], [9.738, 9.056, 8.501], [12.064, 1.25, 11.966], [2.052, 4.911, 8.064], [7.154, 15.34, 3.439], [5.807, 2.372, 1.036], [15.325, 9.412, 0.612], [7.371, 7.446, 0.904], [9.512, 11.59, 9.902], [14.899, 12.637, 9.545], [1.378, 10.036, 6.273], [10.704, 6.04, 7.915], [0.211, 0.846, 0.885], [8.975, 13.716, 13.373], [4.777, 5.027, 8.086]]}}, "notes_on_the_results": {"why_null": "Values of hse06_gap_between_levels_at_gamma_ev that aren't known to be sound are left out. Values of youngs_modulus_gpa, bulk_modulus_gpa and shear_modulus_gpa that aren't known to be sound are left out."}, "run_times": ["melt and quench on a learned NEP in LAMMPS, and an anneal on PET-MAD-S 1.6, of which only 4 hot melts are used here, 6 runs (100 atoms): 958 to 1,238 s each on 4 vCPUs (AMD EPYC).", "r²SCAN+rVV10 dynamics in the DFT code, for one of a quench's four stages, 16 runs (100 atoms): 168 to 232 s each on one H100.", "r²SCAN+rVV10 relaxation, 4 runs (100 atoms): 224 to 463 s each on 8 vCPUs (Intel Xeon).", "r²SCAN optical spectrum and HSE06 levels in the DFT code, 4 runs (100 atoms): 181 to 271 s each on 16 vCPUs (AMD EPYC, Intel Xeon).", "r²SCAN+rVV10 elastic constants in the DFT code, with the ions' moves proposed by the learned potential PET-MAD-S 1.6, 4 runs (100 atoms): 225 to 455 s each on 16 vCPUs (AMD EPYC, Intel Xeon).", "r²SCAN response to a field in the DFT code (100 atoms): 43 s on one H100.", "r²SCAN+rVV10 force constants in the DFT code, along moves proposed by the learned potential PET-MAD-S 1.6 (100 atoms): 131 s on 16 vCPUs (AMD EPYC)."]}